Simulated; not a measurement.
{"formula": "Mg3Ni4Ga", "space_group": "I4/mmm", "property": "plasma frequency and Fermi velocity", "method": {"name": "r²SCAN", "program": "The DFT code and BoltzTraP2 26.3.1", "known_error": "In our tests on 28 metals, its plasma frequencies missed the measured ones by 13% in the median and were mostly too high, most of all in the magnets Fe and FeSn, at 1.7 and 2.6 times the measured."}, "notes": ["BoltzTraP2 interpolated the bands from 1183 irreducible k-points. The sums over the Fermi surface are at 300 K, without spin–orbit coupling. The plasma frequency is Drude's, unscreened. All electrons are taken to have one mean free path λ, which isn't calculated. Correlations that make electrons heavier are left out.", "These are the figures of the magnetic order that is given, and can change much with that order."], "caution": "The crystal's structure or ground state is in some doubt; see the notes after the results.", "structure": {"cell": {"a": 4.186, "c": 12.007}, "sites": [["Mg", "2a", 0, 0, 0], ["Mg", "4e", 0, 0, 0.2515], ["Ni", "8g", 0, 0.5, 0.1174], ["Ga", "2b", 0, 0, 0.5]], "relaxed_in": "r²SCAN", "starting_structure": "a calculated one from the Alexandria database"}, "values": {"plasma_frequency_eV": 5.76, "rms_fermi_velocity_1e5_m_per_s": 6.09, "resistivity_times_mean_free_path_1e-16_ohm_m2": 10.8, "lowest_plasma_frequency_eV": 5.73, "highest_plasma_frequency_eV": 5.78, "resistivity_times_mean_free_path_along_best_axis_1e-16_ohm_m2": 10.8, "resistivity_times_mean_free_path_along_worst_axis_1e-16_ohm_m2": 10.9, "spin_polarisation_of_current_percent": 51}, "ground_state": {"method": "r²SCAN", "program": "dft", "energy_above_hull_meV_per_atom": 80, "magnetic_order": "ferromagnetic", "kind_of_order_is_decided_in_this_method": false}, "notes_on_the_results": {"notes": ["The plasma frequency is 5.78 eV in the ab plane and 5.73 along c, with a root mean square of 5.76.", "The resistivity times λ is 10.8 × 10⁻¹⁶ Ω m² in the ab plane and 10.9 along c, with a harmonic mean of 10.8.", "The mean plasma frequency is 5.00 eV for the majority spin and 2.86 eV for the minority spin, which add in squares. In these sums the two spins have 0.19 and 0.26 states per eV and atom, with root-mean-square velocities of 8.16 and 3.96 × 10⁵ m/s. With one relaxation time, the current's spin polarisation is 51%, in favour of the majority spin.", "The remaining notes are on the crystal's structure and ground state.", "The magnetic order is undecided, since the lowest states are too close to rank with confidence. DFT often gives a metal weak moments that the real one lacks, so this one's may not be real."]}, "run_times": {"this_property": ["r²SCAN single point with band energies, 8 runs (8 atoms, 800 k-points, spin-polarised): from 9 s (bands at 87 k-points) to 40 s (bands at 320 k-points) on 16 vCPUs, summing to 3.0 min.", "BoltzTraP2, band interpolation and Boltzmann transport, 4 runs (8 atoms): from 18 s (13 bands, 180 irreducible k-points) to 34 s (14 bands, 1,183 irreducible k-points) on 4 vCPUs (AMD EPYC), summing to 93 s.", "Together these used 55 vCPU-minutes."]}}